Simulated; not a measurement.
{"fragment": "CCC", "formula": "C3", "face": "θ-CuAl₂(001)", "about": "Part of a network of reactions for the thermal atomic layer deposition of CuAl2 on itself. The slab was cut from the crystal at rev-vdW-DF2's lattice (a = 6.044, c = 4.870 Å), and is 7.1 Å thick, with its lowest 55% of atoms held and Al outermost. In rev-vdW-DF2 it had the lowest surface energy of 29 endings of 9 low-index faces that aren't polar, each in its smallest cell, at chemical potentials midway between those of the film's equilibria with its two neighbouring solids. In rev-vdW-DF2's tests of this slab with Cl, CO and an adatom, a finer k-mesh than the energies' moved an energy of adsorption by up to 0.07 eV (5.8%), a wider cell (where the site was the same) by 0.02 eV (1.8%), and more held layers by 0.10 eV (8.0%), where the percentages are of those energies' mean size. The film is taken to be this form of the crystal, though it may grow in another, or be amorphous.", "method": "Plane-wave PAW DFT. rev-vdW-DF2 made the structures and vibrations, from starts that learned potentials proposed, and r²SCAN+rVV10, optB88-vdW and RPBE are single points on those structures. optB88-vdW is close kin to rev-vdW-DF2, so their agreement shows little, and RPBE has no dispersion, so it binds large fragments too weakly. A star marks what is adsorbed. Each fragment is alone in its cell on a clean face, where a film that grows is crowded and rough. Energies are electronic, with no zero-point energy unless they say so. The slab is Al64Cu24, with its lowest 48 atoms held, in a cell of 1.46 nm² by 22.5 Å, with a dipole correction. Its k-mesh is 3×3 for structures and 3×3 for energies, which are extrapolated from a Gaussian smearing of 0.2 eV. Each energy had a search for lower electronic states. rev-vdW-DF2's also tested for a magnet, and the other methods have spin only where it found one. Free molecules and solids were relaxed in rev-vdW-DF2 too, in cells and meshes of their own, and each method has one cutoff for them and the slab. Atoms count as bonded within 1.22 times the sum of their covalent radii plus 0.1 Å, and hollows of different stacking aren't told apart. Wavenumbers are with the slab held still, so by the reduced mass the stretch of a bond to one of its atoms is too low, by up to about half where that atom is much the lighter.", "search": "The learned potential PET-MAD relaxed 112 starts, which were made by docking it at random sites. It then tried 64 changes to the lowest. Another learned potential relaxed 144 more starts. DFT relaxed 5 of the proposed structures.", "known_errors": ["Against 9 binding energies of H, O and small molecules on Ru, Rh and Ir, derived from measurements, the mean absolute error was 0.33 eV (29% of the mean size) in rev-vdW-DF2, 0.49 (43%) in r²SCAN+rVV10, 0.33 (29%) in optB88-vdW and 0.29 (25%) in RPBE. In rev-vdW-DF2, all of them were too strong. RPBE's error is mostly that of NH₃ and two alkanes, which it binds too weakly or not at all. In rev-vdW-DF2, 7 differences between them of over 0.2 eV (0.61 on average) were 25% off, and 100% had the right sign. So rev-vdW-DF2 missed our pass mark (0.2 eV and 25%, with differences under 50% off and 85% right in sign). Trends between faces are barely tested. No measured case had a halogen, a precursor or a large ligand, or was on Mo or a compound.", "No measured case had B, Si, P, a bare cluster or a C–C scission, and the error in an energy of formation grows with each atom.", "A random 75 early fragments were searched again, about three times as hard and from another seed. In rev-vdW-DF2 that found a state over 0.1 eV lower (3% of a mean formation energy) in 6 of them, by at most 0.8 eV. The larger ones among them had had about 50 to 65 starts on PET-MAD, where later ones have 112."], "first_starts_that_became_something_else_on_PET-MAD": {"cyclo[CCC]*": 6}, "formation_energy_eV": {"reaction": "3 CH4(g) → CCC* + 6 H2(g)", "rev-vdW-DF2": 5.52, "r²SCAN+rVV10": 6.08, "optB88-vdW": 5.24, "RPBE": 6.14, "range": "0.90 eV, 16% of their mean size (0.84 eV without RPBE)", "signs": "agree"}, "formation_energy_per_atom_eV": {"rev-vdW-DF2": 1.84, "r²SCAN+rVV10": 2.03, "optB88-vdW": 1.75, "RPBE": 2.05}, "in_rev-vdW-DF2": {"bonded": "C to 2 Al (×3)", "bonds_to_the_slab_Å": {"C1–Al(s)": [1.99, 1.99], "C2–Al(s)": [2.47, 2.47], "C3–Al(s)": [1.99, 1.99]}, "own_bonds_Å": {"C1–C2": 1.32, "C2–C3": 1.32}, "bader_charge_e": -2.83, "bader_charges_e": {"C1": -1.15, "C2": -0.53, "C3": -1.15}, "work_function_eV": {"clean": 4.06, "with_it": 4.47}, "largest_move_of_a_slab_atom_Å": 0.86, "wavenumbers_cm-1": "166 343 357 430 442 547 619 1184 1695", "poses_and_their_eV_above_it_on_the_structures_mesh": [["C to 2 Al (×3)", 0.0], ["C to 2 Al and 1 Cu; C to 2 Al (×2)", 0.14], ["C to 3 Al; C to 2 Al; C to 2 Al and 1 Cu", 0.37], ["C to 2 Al; C to 1 Al; C to 2 Al and 1 Cu", 0.47]], "structure_Å": "C1 0.00 0.00 1.64; C2 -0.20 1.30 1.75; C3 -0.40 2.60 1.64; Al(s) -1.51 -0.29 0.38; Al(s) 1.43 -0.67 0.44; Al(s) 1.12 2.89 0.38; Al(s) -1.83 3.27 0.44"}, "notes_on_the_results": {"doubts": ["It moves an atom of the slab by 0.86 Å, so it doesn't simply lie on the face as that was cut."]}, "run_times": ["a search for a fragment's poses with the learned potential PET-MAD (91 atoms): 339 s on 16 vCPUs (AMD EPYC).", "relaxations with a learned potential, and not DFT (91 atoms): 16 s on one shared H100.", "rev-vdW-DF2 relaxation of a slab, 6 runs (88 to 91 atoms): 45 to 148 s each on 16 vCPUs (AMD EPYC).", "rev-vdW-DF2 single point on a slab, with a search for lower electronic states, 3 runs (88 to 91 atoms): 23 to 222 s each on 16 vCPUs (AMD EPYC).", "r²SCAN+rVV10 single point on a slab, with a search for lower electronic states, 2 runs (88 to 91 atoms): 96 to 114 s each on 16 vCPUs (AMD EPYC).", "optB88-vdW single point on a slab, with a search for lower electronic states, 2 runs (88 to 91 atoms): 29 to 51 s each on 16 vCPUs (AMD EPYC).", "RPBE single point on a slab, with a search for lower electronic states, 2 runs (88 to 91 atoms): 28 to 33 s each on 16 vCPUs (AMD EPYC).", "rev-vdW-DF2 force constants of an adsorbate by finite differences in the DFT code (91 atoms): 538 s on 16 vCPUs (AMD EPYC)."]}